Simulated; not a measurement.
{"formula": "K3Ta2AsS11", "space_group": "Cc", "property": "effective masses", "method": {"name": "r²SCAN without spin–orbit coupling or phonons, as the bare bands' conductivity masses, averaged over each edge's carriers at 300 K", "program": "The DFT code and BoltzTraP2 26.3.1", "known_error": "We have no test on bands as narrow as its holes', whose masses depend strongly on the functional, and whose real carriers often hop as small polarons, while in our tests the electrons' masses of 12 semiconductors were 8% off HSE06's."}, "notes": ["A carrier's mass is the harmonic mean over directions.", "The distance to the next band is the least at one k-point, among the states within 0.1 eV of the edge.", "A density-of-states mass gives the effective density of states at 300 K, and can lie under the conductivity mass where a band isn't parabolic.", "Spin–orbit coupling on its heavy atoms can change the masses markedly.", "Coordinates of k are in the reciprocal axes of the conventional cell.", "The remaining notes are on the crystal's structure and ground state.", "The gap in r²SCAN is typically 20 to 30% too narrow, by our tests."], "caution": "The crystal's structure or ground state is in some doubt; see the notes after the results.", "structure": {"cell": {"a": 14.444, "b": 12.679, "c": 9.607, "beta": 99.81}, "sites": [["K", "4a", 0, 0.0661, 0], ["K", "4a", 0.1236, 0.413, 0.7592], ["K", "4a", 0.2455, 0.0709, 0.6598], ["Ta", "4a", 0.1998, 0.23, 0.2801], ["Ta", "4a", 0.3892, 0.2914, 0.098], ["As", "4a", 0.4626, 0.1496, 0.8344], ["S", "4a", 0.0368, 0.1667, 0.6865], ["S", "4a", 0.0974, 0.3024, 0.0721], ["S", "4a", 0.1176, 0.3488, 0.4263], ["S", "4a", 0.1327, 0.0803, 0.3324], ["S", "4a", 0.2048, 0.2047, 0.0263], ["S", "4a", 0.3028, 0.4562, 0.0386], ["S", "4a", 0.3077, 0.4066, 0.2444], ["S", "4a", 0.3315, 0.2506, 0.4795], ["S", "4a", 0.3668, 0.1666, 0.3103], ["S", "4a", 0.4001, 0.3104, 0.844], ["S", "4a", 0.4066, 0.0993, 0.0324]], "relaxed_in": "r²SCAN", "starting_structure": "a measured one from the Crystallography Open Database"}, "values": {"electron_mass_mₑ": 2.1, "electron_masses_by_direction_mₑ": {"at 10° from [10−1]": 0.96, "at 13° from [101]": 3.4, "along b": 10}, "electron_density_of_states_mass_mₑ": 3.8, "effective_density_of_conduction_states_at_300_K_per_cm3": 1.9e+20, "conduction_bottom_at": "near k = (0.86, 0, −0.58)", "distance_to_the_next_conduction_band_eV": 0.0, "hole_mass_mₑ": 10, "hole_masses_by_direction_mₑ": {"along [10−1]": 4.8, "at 22° from [101]": 15, "along b": 38}, "hole_density_of_states_mass_mₑ": 7.5, "effective_density_of_valence_states_at_300_K_per_cm3": 5.2e+20, "valence_top_at": "zone-boundary point k = (1, 0, 0)", "distance_to_the_next_valence_band_eV": 0.0}, "ground_state": {"method": "r²SCAN", "program": "dft", "energy_above_hull_meV_per_atom": 0, "magnetic_order": "none"}, "notes_on_the_results": {"notes": ["The remaining notes are on the crystal's structure and ground state.", "Its volume ends 5% larger than in the measured structure from which it began, which is beyond the usual error."]}, "run_times": {"this_property": ["r²SCAN single point with band energies, 6 runs (34 atoms, 12 k-points): from 29 s (bands at 24 k-points) to 4.4 min (bands at 320 k-points) on 16 vCPUs (AMD EPYC), summing to 14 min.", "BoltzTraP2, band interpolation and Boltzmann transport (34 atoms, 11 bands, 471 irreducible k-points): 10 s on 4 vCPUs (Intel Xeon).", "Together these used 3.9 vCPU-hours."]}}